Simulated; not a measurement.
{"formula": "Ti3InH", "space_group": "Pm-3m", "property": "Bader charges", "method": {"name": "r²SCAN, with Bader's analysis of the density", "program": "our DFT code", "known_error": "In our tests on over 100 crystals, our DFT code's and VASP's mean charges of an element differed by 0.01 e in the median, and by about 0.3 e at most, in perchlorates, where our DFT code's match a calculation with all the electrons."}, "notes": ["Sites are numbered by element in the order of the structure's list, and are given only where an element's atoms differ by 0.05 e or more.", "A range is over the atoms of one site, which the magnetic order or its distortion makes unlike.", "A Bader charge is not an oxidation state: in a salt it's usually smaller, and in an alloy it also counts how the atoms share the space.", "Our own script averages the atoms' charges, and gives any maximum of the density on a bond between two like atoms of a non-metal or metalloid to those atoms.", "Electrons between the atoms, as in an electride, count as an atom's unless the density has a maximum there."], "caution": "The crystal's structure or ground state is in some doubt; see the notes after the results.", "structure": {"cell": {"a": 4.176}, "sites": [["Ti", "3c", 0, 0.5, 0.5], ["In", "1a", 0, 0, 0], ["H", "1b", 0.5, 0.5, 0.5]], "relaxed_in": "r²SCAN", "starting_structure": "a calculated one, made by putting other elements into a structure from the Materials Project or the Crystallography Open Database and relaxing it with the learned potential PET-OMat"}, "values": {"mean_charges_e": {"Ti": 0.81, "In": -1.57, "H": -0.88}, "charges_of_unlike_sites_e": {"Ti": {"from": 0.78, "to": 0.83}}, "mean_basin_volumes_Å3": {"Ti": 13.2, "In": 26.9, "H": 6.1}}, "ground_state": {"method": "r²SCAN", "program": "our DFT code", "energy_above_hull_meV_per_atom": 0, "magnetic_order": "antiferromagnetic"}, "notes_on_the_results": {"notes": ["The remaining notes are on the crystal's structure and ground state.", "DFT often gives a metal weak moments that the real one lacks, so this one's may not be real.", "In its magnetic order, a distortion strains the crystal by up to 2.4%, which is averaged out in the structure that is given."]}, "run_times": {"this_property": ["Our DFT code, r²SCAN single point with Bader charges (10 atoms, 864 k-points, spin-polarised): 48 s on 16 vCPUs (Intel Xeon)."]}}